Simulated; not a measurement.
{"material": "amorphous Ga₀.₅Ta₀.₅O₁.₄₅N₀.₃₆ on GaN", "family": "amorphous insulators on GaN and silicon carbide", "design": {"channel": "GaN", "host": "Ga", "guest": "Ta", "share": 0.5, "nitrogen": 0.2}, "what": "one cell of amorphous Ga₀.₅Ta₀.₅O₁.₄₅N₀.₃₆", "formula": "Ga19Ta19N14O55", "method": "Quenched from the melt with the learned potential PET-MAD, which also gave the vibrations, and relaxed with its cell in r²SCAN (our DFT code). The gap with vibrations is from one snapshot, so its difference from the gap at rest is noisy. A gap is at Γ. It passes over one filled level for every 20 anions, and up to as many empty ones that are spread over fewer than ten atoms. The optical permittivity is from r²SCAN in VASP.", "check_against_measurements": {"summary": "Barriers for holes were compared with 18 photoemission values from three groups, mostly of simple oxides on GaN. A change of insulator within one group's values was 0.63 eV off, against 1.03 eV for predicting no change, but among the metal oxides alone it was hardly better than predicting no change. Barriers for electrons failed the same check (1.6 eV off, no better than no change), and oxynitrides, the interface's own dipole and the other properties are unchecked.", "properties": {"barrier for holes": {"bar": "missed, with an error in a change of 0.63 eV, where 0.5 was allowed and predicting no change gives 1.03", "least_change_taken_as_resolved": "0.65 eV"}}, "failed": {"barrier for electrons": "an error in a change of 1.63 eV, against a bar of 0.50 and 1.60 for predicting no change"}}, "known_limit": "Against 12 measured cases on GaN and SiC, ten of this method's conduction edges were within about 0.8 eV, as often high as low. MgO's was about 3 eV too low, and that of an oxide of Al and Ti 1.5 eV too high. So a change in the barrier for electrons between insulators was no better than predicting none.", "caveats": ["By our own rule, a cell is partly crystallised if its cations' strongest Bragg peak is over half a perfect crystal's. Glassy ones have 0.15 to 0.4 of it, and some lie between.", "The hybrid's gaps of these glasses can miss those of real films by about 2 eV either way. Silica's is 9.9 eV against a measured 8.9 (Afanas'ev and Stesmans, 2000), and MgO's barriers on GaN are 2.3 eV for holes and 0.1 for electrons, against a measured 1.2 and 2.8 (Supardan and colleagues, 2019)."], "quench_ps": 13.8, "partly_crystallised": false, "density_g_cm3": 6.013, "optical_permittivity_zz": 3.815, "gap_ev": {"r2scan": 3.444, "hse06": 4.359, "dielectric_dependent_pbe0": 5.205, "dielectric_dependent_pbe0_with_vibrations": 5.102}, "cations": {"Ga": {"anions_around": 4.053, "median_bond_angstrom": 1.883}, "Ta": {"anions_around": 5.158, "median_bond_angstrom": 1.934}}, "largest_force_left_ev_angstrom": 0.045, "structure_from_learned_potential": {"lattice_angstrom": [[11.661, 0.0, 0.0], [0.0, 11.661, 0.0], [0.0, 0.0, 11.661]], "sites_fractional": [["Ga", 0.049, 0.5192, 0.5799], ["O", 0.2161, 0.7746, 0.6999], ["O", 0.1067, 0.3892, 0.5067], ["Ga", 0.2918, 0.9444, 0.5026], ["O", 0.5574, 0.4507, 0.8609], ["O", 0.2858, 0.132, 0.9556], ["O", 0.927, 0.9916, 0.4771], ["Ta", 0.9715, 0.1208, 0.1212], ["O", 0.9224, 0.3844, 0.3316], ["O", 0.0787, 0.2342, 0.095], ["O", 0.8036, 0.5409, 0.1252], ["O", 0.4623, 0.9549, 0.9458], ["O", 0.8408, 0.7986, 0.4982], ["N", 0.4527, 0.9298, 0.5231], ["Ta", 0.0957, 0.8336, 0.1737], ["Ga", 0.4002, 0.2099, 0.0464], ["Ta", 0.8476, 0.6732, 0.6062], ["O", 0.6436, 0.0738, 0.3257], ["Ga", 0.5956, 0.0487, 0.9629], ["Ta", 0.5738, 0.5948, 0.6526], ["O", 0.2409, 0.8102, 0.9408], ["Ga", 0.8047, 0.434, 0.4332], ["Ta", 0.5205, 0.5856, 0.9568], ["Ta", 0.5761, 0.0328, 0.4749], ["O", 0.1586, 0.012, 0.5684], ["O", 0.8216, 0.9312, 0.2693], ["O", 0.2226, 0.5461, 0.0822], ["Ta", 0.1708, 0.3986, 0.0908], ["N", 0.8873, 0.5374, 0.5271], ["O", 0.4678, 0.8849, 0.2086], ["O", 0.8593, 0.1664, 0.2215], ["N", 0.71, 0.0282, 0.8551], ["Ga", 0.7326, 0.2121, 0.3121], ["Ga", 0.1818, 0.7279, 0.3664], ["O", 0.9733, 0.2133, 0.5549], ["Ta", 0.9784, 0.2629, 0.7046], ["O", 0.6117, 0.8676, 0.3877], ["N", 0.0497, 0.8098, 0.3287], ["N", 0.7334, 0.2921, 0.4537], ["Ta", 0.0653, 0.332, 0.3662], ["Ga", 0.0883, 0.7545, 0.7935], ["O", 0.6498, 0.9995, 0.1017], ["Ga", 0.7138, 0.7294, 0.8303], ["Ga", 0.2188, 0.2318, 0.8537], ["Ta", 0.0057, 0.5092, 0.8892], ["Ta", 0.857, 0.9546, 0.8626], ["O", 0.8393, 0.2505, 0.7747], ["Ga", 0.1232, 0.0145, 0.7282], ["N", 0.0989, 0.1706, 0.7704], ["O", 0.5121, 0.1749, 0.4968], ["Ta", 0.8318, 0.6972, 0.0569], ["Ta", 0.4874, 0.766, 0.4652], ["Ga", 0.8288, 0.9399, 0.5966], ["O", 0.0862, 0.1722, 0.3574], ["Ta", 0.6783, 0.4728, 0.1928], ["O", 0.5463, 0.5051, 0.0997], ["O", 0.5676, 0.4439, 0.6034], ["O", 0.4137, 0.132, 0.1815], ["O", 0.6944, 0.0281, 0.5851], ["O", 0.6837, 0.3162, 0.1986], ["N", 0.1184, 0.6236, 0.882], ["O", 0.9214, 0.0546, 0.9807], ["N", 0.5276, 0.1999, 0.9496], ["O", 0.2699, 0.9888, 0.7807], ["N", 0.6089, 0.2346, 0.7073], ["O", 0.8836, 0.0416, 0.7094], ["N", 0.808, 0.8163, 0.9353], ["O", 0.1446, 0.6189, 0.4832], ["O", 0.3603, 0.566, 0.8766], ["Ta", 0.266, 0.6706, 0.5942], ["N", 0.2401, 0.7531, 0.2136], ["O", 0.9934, 0.6745, 0.6781], ["Ta", 0.3071, 0.9581, 0.9313], ["O", 0.0452, 0.9936, 0.1785], ["O", 0.0038, 0.427, 0.7314], ["O", 0.8769, 0.5954, 0.9156], ["O", 0.6355, 0.6927, 0.5391], ["O", 0.6947, 0.5156, 0.3432], ["O", 0.2792, 0.0117, 0.3574], ["O", 0.8005, 0.8275, 0.7136], ["O", 0.3172, 0.3356, 0.0708], ["O", 0.1595, 0.3987, 0.2549], ["O", 0.2466, 0.9631, 0.0984], ["O", 0.1703, 0.3819, 0.8961], ["O", 0.0155, 0.4428, 0.0331], ["Ga", 0.9149, 0.8693, 0.3758], ["Ga", 0.6116, 0.2934, 0.5538], ["O", 0.4186, 0.6876, 0.045], ["N", 0.297, 0.7841, 0.4661], ["O", 0.6649, 0.6498, 0.9708], ["N", 0.9797, 0.7463, 0.0997], ["Ga", 0.2702, 0.4638, 0.7995], ["O", 0.7414, 0.6088, 0.718], ["Ga", 0.7317, 0.1332, 0.7364], ["Ga", 0.3973, 0.7325, 0.1952], ["Ta", 0.5155, 0.2985, 0.8205], ["Ga", 0.2581, 0.6549, 0.973], ["N", 0.4294, 0.6514, 0.591], ["O", 0.0322, 0.9025, 0.8025], ["O", 0.4689, 0.6857, 0.3274], ["O", 0.213, 0.5242, 0.6664], ["Ga", 0.046, 0.0897, 0.4829], ["O", 0.5526, 0.6802, 0.7983], ["O", 0.3499, 0.3153, 0.7836], ["Ta", 0.6713, 0.9075, 0.2292], ["Ta", 0.3491, 0.9943, 0.2177], ["O", 0.7149, 0.7649, 0.1633]]}, "structure_after_r2scan": {"lattice_angstrom": [[11.701, 0.092, 0.224], [0.092, 11.523, -0.208], [0.224, -0.208, 11.967]], "sites_fractional": [["Ga", 0.0167, 0.557, 0.5329], ["O", 0.2107, 0.7578, 0.6893], ["O", 0.0824, 0.4153, 0.4927], ["Ga", 0.3042, 0.9468, 0.5068], ["O", 0.544, 0.4291, 0.891], ["O", 0.285, 0.1221, 0.9644], ["O", 0.9462, 0.0083, 0.4808], ["Ta", 0.9663, 0.1166, 0.0979], ["O", 0.9142, 0.3809, 0.3237], ["O", 0.0754, 0.2304, 0.0765], ["O", 0.7999, 0.541, 0.1202], ["O", 0.4569, 0.9402, 0.959], ["O", 0.8417, 0.8219, 0.4796], ["N", 0.4623, 0.9326, 0.5257], ["Ta", 0.1079, 0.8317, 0.1659], ["Ga", 0.3984, 0.2093, 0.0494], ["Ta", 0.8115, 0.7029, 0.5793], ["O", 0.6411, 0.0799, 0.3229], ["Ga", 0.5934, 0.0309, 0.9658], ["Ta", 0.5684, 0.5962, 0.653], ["O", 0.2119, 0.8116, 0.9882], ["Ga", 0.7898, 0.443, 0.4182], ["Ta", 0.5063, 0.586, 0.9615], ["Ta", 0.5838, 0.0345, 0.4753], ["O", 0.1728, 0.0143, 0.5809], ["O", 0.8259, 0.9447, 0.2687], ["O", 0.1962, 0.5511, 0.0795], ["Ta", 0.1585, 0.3981, 0.0871], ["N", 0.8617, 0.5645, 0.4966], ["O", 0.4727, 0.8976, 0.2195], ["O", 0.8588, 0.1667, 0.2056], ["N", 0.7088, 0.0122, 0.8558], ["Ga", 0.7325, 0.2166, 0.3044], ["Ga", 0.1909, 0.7464, 0.3656], ["O", 0.9925, 0.2193, 0.5795], ["Ta", 0.9741, 0.2335, 0.7336], ["O", 0.6188, 0.8696, 0.3818], ["N", 0.0643, 0.8349, 0.3234], ["N", 0.731, 0.297, 0.4466], ["Ta", 0.057, 0.3358, 0.3612], ["Ga", 0.0674, 0.7365, 0.7606], ["O", 0.6517, 0.9965, 0.1011], ["Ga", 0.7576, 0.6779, 0.85], ["Ga", 0.219, 0.2269, 0.8682], ["Ta", 0.0035, 0.4921, 0.8853], ["Ta", 0.8571, 0.9354, 0.8504], ["O", 0.8415, 0.2542, 0.8286], ["Ga", 0.1387, 0.0007, 0.7372], ["N", 0.1061, 0.1549, 0.7899], ["O", 0.5184, 0.1779, 0.5108], ["Ta", 0.8409, 0.6942, 0.0673], ["Ta", 0.4917, 0.7694, 0.4552], ["Ga", 0.8437, 0.9663, 0.5932], ["O", 0.092, 0.1773, 0.3691], ["Ta", 0.6706, 0.473, 0.1853], ["O", 0.5405, 0.5115, 0.1044], ["O", 0.5708, 0.4409, 0.6154], ["O", 0.4157, 0.152, 0.1875], ["O", 0.7017, 0.0278, 0.5716], ["O", 0.679, 0.315, 0.1945], ["N", 0.1019, 0.6208, 0.8627], ["O", 0.9193, 0.0443, 0.9625], ["N", 0.5238, 0.1822, 0.9495], ["O", 0.2705, 0.9568, 0.8037], ["N", 0.6223, 0.2365, 0.7162], ["O", 0.884, 0.0688, 0.7133], ["N", 0.8329, 0.798, 0.9291], ["O", 0.15, 0.6296, 0.4751], ["O", 0.3421, 0.5609, 0.8999], ["Ta", 0.2727, 0.6556, 0.5838], ["N", 0.2459, 0.7492, 0.2155], ["O", 0.9755, 0.6669, 0.6515], ["Ta", 0.3029, 0.9498, 0.953], ["O", 0.042, 0.9883, 0.1481], ["O", 0.0001, 0.3981, 0.7496], ["O", 0.8639, 0.5729, 0.9085], ["O", 0.646, 0.7044, 0.5413], ["O", 0.6798, 0.52, 0.3323], ["O", 0.2927, 0.0272, 0.3739], ["O", 0.8259, 0.8452, 0.6955], ["O", 0.3069, 0.3355, 0.0575], ["O", 0.151, 0.3938, 0.2466], ["O", 0.257, 0.9729, 0.1232], ["O", 0.1683, 0.3838, 0.895], ["O", 0.0062, 0.4392, 0.0298], ["Ga", 0.9261, 0.8952, 0.3687], ["Ga", 0.6229, 0.2883, 0.5638], ["O", 0.4278, 0.7029, 0.0484], ["N", 0.3079, 0.7865, 0.4634], ["O", 0.6514, 0.6527, 0.9605], ["N", 0.9846, 0.7346, 0.1129], ["Ga", 0.2785, 0.4572, 0.801], ["O", 0.7309, 0.6265, 0.7106], ["Ga", 0.7375, 0.1467, 0.7766], ["Ga", 0.4027, 0.7401, 0.1961], ["Ta", 0.5132, 0.2848, 0.8294], ["Ga", 0.2203, 0.652, 0.9662], ["N", 0.4403, 0.6547, 0.5708], ["O", 0.0302, 0.894, 0.7849], ["O", 0.4771, 0.6894, 0.3179], ["O", 0.2602, 0.5158, 0.6643], ["Ga", 0.0686, 0.1013, 0.4983], ["O", 0.5167, 0.634, 0.7962], ["O", 0.3511, 0.302, 0.7926], ["Ta", 0.6769, 0.9188, 0.2316], ["Ta", 0.3586, 0.0132, 0.2324], ["O", 0.7273, 0.7715, 0.1625]]}, "run_times": ["r²SCAN and HSE06 on the channel's crystal in our DFT code (4 atoms): 11 s on 16 vCPUs (Intel Xeon).", "melt, quench and vibrations of the glass with PET-MAD, 6 runs (107 atoms): 861 to 2,246 s each on 4 vCPUs (AMD EPYC, Intel Xeon).", "r²SCAN relaxation of the glass in our DFT code, 6 runs (107 atoms): 145 to 1,886 s each on 16 vCPUs (AMD EPYC).", "levels of the glass in our DFT code, once with HSE06 and twice with dielectric-dependent PBE0, 6 runs (107 atoms): 310 to 446 s each on 16 vCPUs (AMD EPYC, Intel Xeon).", "melt and quench of the insulator on the channel with PET-MAD, 10 runs (289 atoms): 1,033 to 3,364 s each on 16 vCPUs (AMD EPYC).", "r²SCAN relaxation of the stack in our DFT code, 10 runs (379 atoms): 379 to 850 s each on 16 vCPUs (AMD EPYC, Intel Xeon)."]}